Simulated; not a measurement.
{"formula": "La4CuZn3", "space_group": "P4/mmm", "property": "electric field gradients and quadrupole couplings", "method": {"name": "r²SCAN", "program": "dft", "known_error": "In our tests on 74 crystals, 83 quadrupole couplings of various elements lay typically 10% from the measured ones, and within 25% four times in five, though small ones can be far off."}, "notes": ["The gradients are for atoms at rest. Vzz is the tensor's principal value of largest size. A coupling is the size of eQVzz/h, for the isotope's tabulated quadrupole moment Q (Stone, IAEA, INDC(NDS)-0833, 2021). A site's number counts its element's sites in the structure's order."], "caution": "Some of these results are doubtful; see the notes after them.", "structure": {"cell": {"a": 3.738, "c": 14.832}, "sites": [["La", "2g", 0, 0, 0.1195], ["La", "2g", 0, 0, 0.3736], ["Cu", "1c", 0.5, 0.5, 0], ["Zn", "1d", 0.5, 0.5, 0.5], ["Zn", "2h", 0.5, 0.5, 0.2482]], "relaxed_in": "r²SCAN", "starting_structure": "a calculated one from the Alexandria database"}, "values": {"sites": {"La1": {"Vzz_1e21_V_per_m2": 1.66, "asymmetry": 0.0, "isotope": "139La", "quadrupole_coupling_size_MHz": 8.26, "highest_NQR_line_MHz": 1.77}, "La2": {"Vzz_1e21_V_per_m2": 1.05, "asymmetry": 0.0, "isotope": "139La", "quadrupole_coupling_size_MHz": 5.24, "highest_NQR_line_MHz": 1.12}, "Cu": {"Vzz_1e21_V_per_m2": -0.4, "asymmetry": 0.0, "Vzz_axis": "along c", "isotope": "63Cu", "quadrupole_coupling_size_MHz": 2.14, "highest_NQR_line_MHz": 1.07}, "Zn1": {"Vzz_1e21_V_per_m2": 0.4, "asymmetry": 0.0, "isotope": "67Zn", "quadrupole_coupling_size_MHz": 1.19, "highest_NQR_line_MHz": 0.356}, "Zn2": {"Vzz_1e21_V_per_m2": 0.2, "asymmetry": 0.0, "isotope": "67Zn", "quadrupole_coupling_size_MHz": 0.576, "highest_NQR_line_MHz": 0.173}}}, "ground_state": {"method": "r²SCAN", "program": "dft", "energy_above_hull_meV_per_atom": 14, "magnetic_order": "none"}, "notes_on_the_results": {"notes": ["At Cu, a coarser mesh of k-points changes the gradient by 14%.", "By Löwdin's projections, Cu's d orbitals hold 9.70 electrons, and dxy + dx²−y² − (dxz + dyz)/2 − dz² is 0.00, with z along the axis of Vzz. These counts move charge from anions to cations, so they compare only between sites with like neighbours, and to about 0.03 electron. A positive imbalance makes Vzz more positive, but uneven p orbitals, which aren't counted, often outweigh it.", "At La1, La2, Zn1 and Zn2, a coarser mesh of k-points may change the gradient by up to a quarter, or by 0.04 × 10²¹ V/m² where it is small."]}, "run_times": {"this_property": ["r²SCAN single point with electric field gradients (8 atoms, 1,936 k-points): 18 s on 16 vCPUs (AMD EPYC).", "r²SCAN single point with electric field gradients (8 atoms, 864 k-points): 35 s on 4 vCPUs (AMD EPYC).", "r²SCAN single point (8 atoms, 484 k-points): 34 s on 4 vCPUs (AMD EPYC).", "Together these used 9.4 vCPU-minutes."]}}